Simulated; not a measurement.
{"material": "amorphous SiO₂/largely crystalline HfO₂ with an oxide layer of 50% Al and 50% W", "family": "dipole layers between amorphous silica and largely crystalline hafnia", "design": {"dopant": "Al", "codopant": "W", "share": 50}, "added_cations_1e14_per_cm2": {"Al": 3.63, "W": 3.63}, "method": "Learned potentials made this structure. NEP89 quenched the two films, and PET-MAD relaxed them, and then, with every mass set to 25 u, melted the middle of the stack at 5000 K, held it at 3200 K for 4.5 ps, cooled it to 1400 K in 9 ps and then to 100 K, and relaxed it. r²SCAN at 500 eV (PAW, Γ point, dipole correction) then relaxed it for up to 12 steps, towards 0.12 eV/Å. Atoms tagged 0 stayed where the potentials put them, and those tagged 2 moved as one body. The undoped stacks' and crystalline oxides' values were calculated beforehand in the DFT code, with the same PAW files. A threshold shift is the vacuum step of a blank, which is the same stack with a layer of HfO₂, less this stack's.", "check_against_measurements": "This method missed its check: for six elements, differences between mean shifts were 0.32 V off, where 0.25 was allowed and predicting no change gives 0.44. That supports a large change's direction, and not its size. The other quantities are unchecked. Measured with Al alone, in other stacks: +40 mV for each 10¹⁴/cm² (Suarez-Segovia et al., IEEE Electron Device Letters), and +0.12 V for 0.56 nm of its oxide (Zheng et al., IEEE Transactions on Electron Devices, 2022). No measured shift was compared for W.", "limits": "There is no silicon channel, gate metal or fixed charge, and the layer was put at the interface by hand. The potentials have no explicit long-range electrostatics. PET-MAD's energies favour large dipoles more than r²SCAN's do, so it probably exaggerates differences between layers. The slab's free faces can set its gap. The melt's height is fixed by an assumed volume for each oxide, which the added thickness mostly repeats.", "note": "This is one small glass. Its step scatters from glass to glass by 0.6 to 1.2 V, depending on the layer, so only the mean of many is a prediction. A state's shares are as the DFT code divides it among the atoms, and another division would give other shares.", "zero_of_the_shifts": "The blank only adds HfO₂ to HfO₂, which should shift nothing, yet its vacuum step lies 0.26 ± 0.05 V from that of the stack with no layer, for an unknown cause. So the zero of these shifts is unsure by about that much, and those from the blank were mostly more negative than the measured ones.", "threshold_shift_of_all_cells_V": {"mean": 0.095, "standard_error": 0.073, "cells": 124, "mean_from_the_stack_with_no_layer": 0.362}, "r2SCAN": {"vacuum_step_hafnia_less_silica_eV": -1.51, "slab_gap_eV": 2.791, "highest_filled_state_shares": {"O": 0.94, "Si": 0.02, "Hf": 0.01, "Al": 0.01, "W": 0.01}, "lowest_empty_state_shares": {"O": 0.36, "Si": 0.02, "Hf": 0.02, "Al": 0.0, "W": 0.6}, "threshold_shift_V": 0.494, "largest_force_left_eV_per_angstrom": 0.543, "dopants": {"Al": {"effective_coordination_number": 4.15, "oxygen_bond_angstrom": 1.786, "share_of_its_oxygens_on_Si": 0.13, "share_of_its_oxygens_on_Hf": 0.8}, "W": {"effective_coordination_number": 4.82, "oxygen_bond_angstrom": 1.859, "share_of_its_oxygens_on_Si": 0.26, "share_of_its_oxygens_on_Hf": 0.47}}, "Si_O_Si_bridges": 44, "oxygens_on_one_Si": 8, "O_O_bonds": 0}, "structure_from_the_learned_potentials": {"cell_angstrom": [10.5, 10.5, 30.0], "elements": "O Si O O O Si Si Si Si O O Si O O O O Si O O O O O O Si O Si O O O O O Si O O O O Si O O Si O O Si O Si Si O O O Si Si Si Si O Si Si O Si O O O Si Si O O O O O O O O O O Hf O O O Hf Hf Hf O O O Hf O O O O Hf Hf Hf Hf O Hf Hf O O O O O Hf Hf O O O Hf Hf Hf O O O O O O O Hf O O O O O O O Hf O O Hf Hf Hf O O Hf O O O O Hf O O O O O O Hf O O O O Al W Al O W W O O O O O O Al O W O O O Al O O O", "tags": "10011101111111000001100011010111011110101011100001010001110100000111000122221112212121111111212211222121222122221112111221121212211122112211221211111111111111111111111111", "positions_angstrom": [[4.747, 9.483, 12.183], [4.524, 10.298, 6.057], [1.972, 4.996, 6.603], [3.44, 0.011, 10.183], [5.72, 3.446, 13.366], [4.279, 3.156, 12.655], [3.104, 3.962, 7.173], [10.065, 8.28, 12.421], [5.893, 9.186, 11.082], [10.278, 6.065, 10.669], [8.968, 7.086, 12.512], [8.463, 0.225, 13.672], [4.035, 1.595, 12.301], [7.43, 2.737, 10.433], [4.598, 0.019, 7.695], [3.506, 0.895, 5.394], [0.924, 6.164, 7.068], [7.426, 4.479, 6.45], [9.435, 8.549, 8.767], [0.97, 10.015, 14.988], [7.404, 9.912, 14.662], [1.912, 10.171, 6.999], [0.801, 6.593, 8.637], [9.848, 1.529, 6.401], [0.844, 8.014, 13.344], [7.526, 6.567, 11.968], [3.828, 8.836, 5.833], [6.446, 0.184, 10.756], [4.62, 3.964, 6.506], [6.721, 9.769, 18.61], [1.523, 3.894, 10.64], [10.389, 7.453, 9.682], [3.237, 8.404, 8.351], [8.296, 3.667, 14.196], [2.533, 6.016, 10.865], [0.999, 5.236, 12.965], [3.597, 0.095, 11.842], [7.57, 10.186, 7.65], [0.634, 2.876, 14.116], [2.565, 8.672, 6.877], [9.366, 9.64, 12.926], [9.697, 3.078, 6.808], [6.833, 4.439, 14.067], [6.836, 7.986, 11.574], [1.077, 5.344, 11.328], [2.15, 1.126, 6.277], [9.974, 0.565, 7.714], [9.91, 5.659, 6.684], [6.497, 2.114, 7.037], [3.014, 4.551, 10.243], [7.138, 0.727, 6.467], [7.698, 1.185, 10.883], [8.919, 4.444, 7.156], [8.658, 4.427, 8.774], [4.135, 9.626, 8.98], [7.357, 4.216, 9.716], [5.327, 8.752, 9.638], [1.869, 9.163, 13.916], [6.092, 4.233, 8.652], [2.29, 10.14, 12.666], [2.488, 2.455, 7.173], [8.942, 10.105, 8.532], [6.124, 3.7, 7.109], [1.508, 7.546, 6.394], [8.492, 1.073, 5.622], [7.391, 5.49, 10.733], [8.804, 0.423, 9.955], [0.154, 8.496, 10.899], [3.309, 4.565, 8.638], [6.03, 0.002, 5.521], [0.724, 1.404, 5.544], [4.185, 3.926, 11.193], [3.566, 2.718, 22.788], [5.316, 3.834, 23.07], [0.07, 5.245, 22.588], [5.31, 5.205, 24.538], [2.008, 6.542, 20.219], [7.043, 0.256, 20.434], [7.037, 5.628, 20.476], [7.069, 1.252, 24.179], [7.067, 10.495, 22.597], [8.79, 9.33, 20.822], [1.815, 10.455, 24.551], [5.355, 2.805, 19.288], [7.064, 7.969, 22.78], [5.08, 6.493, 20.067], [1.626, 8.373, 17.111], [5.966, 0.642, 16.567], [1.598, 8.212, 19.123], [3.598, 0.123, 20.445], [0.105, 5.414, 20.463], [1.532, 2.678, 18.257], [3.555, 5.245, 22.588], [8.841, 2.882, 19.208], [8.82, 3.833, 23.072], [8.813, 5.208, 24.539], [5.264, 1.346, 20.793], [7.071, 1.859, 19.009], [8.822, 10.456, 24.549], [5.317, 10.456, 24.552], [5.314, 9.086, 23.079], [3.454, 5.24, 20.536], [3.564, 10.494, 22.595], [1.738, 9.418, 20.948], [0.069, 2.718, 22.79], [3.56, 6.496, 24.173], [1.817, 3.836, 23.076], [0.138, 0.371, 20.453], [0.068, 10.496, 22.591], [0.063, 7.97, 22.783], [5.32, 2.398, 24.599], [1.809, 7.649, 24.603], [8.84, 4.061, 20.863], [8.818, 6.494, 21.06], [5.477, 9.263, 20.826], [3.568, 1.249, 24.179], [7.296, 7.303, 19.271], [3.88, 6.46, 17.35], [0.151, 4.108, 18.87], [1.819, 2.398, 24.606], [5.315, 7.646, 24.601], [4.185, 9.131, 16.812], [5.256, 3.665, 17.373], [7.062, 6.499, 24.168], [2.007, 1.394, 20.076], [7.059, 5.244, 22.584], [5.417, 8.134, 18.846], [8.815, 9.086, 23.075], [0.069, 1.247, 24.179], [8.815, 1.364, 20.707], [5.345, 4.102, 20.894], [0.464, 10.32, 16.82], [7.071, 2.719, 22.785], [8.81, 7.648, 24.6], [3.157, 3.786, 13.7], [1.755, 4.164, 21.049], [1.813, 9.086, 23.076], [3.562, 7.969, 22.789], [3.548, 8.98, 19.222], [3.33, 3.958, 18.934], [1.813, 5.206, 24.55], [8.818, 2.399, 24.606], [2.411, 3.771, 16.516], [0.063, 6.5, 24.173], [8.905, 9.914, 16.916], [10.358, 1.606, 18.815], [0.035, 4.652, 15.599], [3.083, 8.444, 14.64], [6.944, 4.143, 17.034], [4.01, 0.416, 16.791], [3.004, 7.602, 16.181], [8.476, 3.228, 16.904], [7.157, 9.744, 16.547], [1.668, 4.551, 14.591], [0.214, 9.65, 18.859], [9.168, 1.202, 14.75], [4.286, 1.224, 18.533], [6.55, 8.113, 16.752], [2.21, 0.695, 17.424], [6.849, 5.798, 13.194], [3.768, 4.672, 17.269], [10.318, 7.102, 19.213], [9.702, 2.941, 15.284], [3.737, 1.083, 15.248], [7.212, 4.458, 18.82], [6.55, 4.925, 15.562], [8.864, 7.826, 19.905], [2.326, 6.063, 15.261], [0.285, 2.024, 16.549], [7.976, 1.21, 12.485]]}, "structure_after_r2SCAN": {"cell_angstrom": [10.5, 10.5, 30.0], "elements": "O Si O O O Si Si Si Si O O Si O O O O Si O O O O O O Si O Si O O O O O Si O O O O Si O O Si O O Si O Si Si O O O Si Si Si Si O Si Si O Si O O O Si Si O O O O O O O O O O Hf O O O Hf Hf Hf O O O Hf O O O O Hf Hf Hf Hf O Hf Hf O O O O O Hf Hf O O O Hf Hf Hf O O O O O O O Hf O O O O O O O Hf O O Hf Hf Hf O O Hf O O O O Hf O O O O O O Hf O O O O Al W Al O W W O O O O O O Al O W O O O Al O O O", "tags": "10011101111111000001100011010111011110101011100001010001110100000111000122221112212121111111212211222121222122221112111221121212211122112211221211111111111111111111111111", "positions_angstrom": [[4.678, 9.465, 12.148], [4.524, 10.298, 6.057], [1.972, 4.996, 6.603], [3.396, 0.007, 10.139], [5.609, 3.446, 13.277], [4.186, 3.111, 12.559], [3.104, 3.962, 7.173], [10.021, 8.242, 12.396], [5.872, 9.231, 11.09], [10.175, 6.053, 10.598], [8.92, 7.052, 12.497], [8.412, 0.184, 13.592], [3.981, 1.555, 12.229], [7.426, 2.762, 10.428], [4.598, 0.019, 7.695], [3.506, 0.895, 5.394], [0.924, 6.164, 7.068], [7.426, 4.479, 6.45], [9.435, 8.549, 8.767], [0.891, 10.024, 14.878], [7.25, 9.886, 14.422], [1.912, 10.171, 6.999], [0.801, 6.593, 8.637], [9.848, 1.529, 6.401], [0.773, 7.97, 13.347], [7.474, 6.601, 11.913], [3.828, 8.836, 5.833], [6.417, 0.241, 10.827], [4.62, 3.964, 6.506], [6.51, 9.603, 18.301], [1.437, 3.892, 10.536], [10.364, 7.451, 9.655], [3.237, 8.404, 8.351], [8.179, 3.681, 13.974], [2.455, 6.007, 10.83], [0.884, 5.222, 12.85], [3.522, 0.064, 11.791], [7.57, 10.186, 7.65], [0.355, 2.856, 13.726], [2.565, 8.672, 6.877], [9.336, 9.621, 12.857], [9.697, 3.078, 6.808], [6.704, 4.47, 13.926], [6.842, 8.044, 11.547], [0.985, 5.33, 11.224], [2.15, 1.126, 6.277], [9.974, 0.565, 7.714], [9.91, 5.659, 6.684], [6.497, 2.114, 7.037], [2.94, 4.549, 10.208], [7.138, 0.727, 6.467], [7.697, 1.214, 10.868], [8.919, 4.444, 7.156], [8.658, 4.427, 8.774], [4.135, 9.626, 8.98], [7.351, 4.23, 9.701], [5.353, 8.799, 9.629], [1.789, 9.169, 13.827], [6.092, 4.233, 8.652], [2.171, 10.116, 12.54], [2.488, 2.455, 7.173], [8.942, 10.105, 8.532], [6.124, 3.7, 7.109], [1.508, 7.546, 6.394], [8.492, 1.073, 5.622], [7.355, 5.526, 10.683], [8.773, 0.416, 9.946], [0.153, 8.449, 10.897], [3.309, 4.565, 8.638], [6.03, 0.002, 5.521], [0.724, 1.404, 5.544], [4.109, 3.898, 11.123], [3.424, 2.585, 22.456], [5.175, 3.702, 22.737], [-0.072, 5.112, 22.256], [5.168, 5.073, 24.206], [1.852, 6.406, 19.878], [6.906, 0.095, 20.114], [6.871, 5.5, 20.175], [6.927, 1.119, 23.847], [6.925, 10.362, 22.265], [8.622, 9.181, 20.476], [1.674, 10.323, 24.219], [5.252, 2.662, 18.999], [6.922, 7.836, 22.448], [4.923, 6.362, 19.78], [1.657, 7.963, 16.854], [5.781, 0.541, 16.295], [1.436, 8.069, 18.752], [3.476, -0.036, 20.133], [-0.047, 5.31, 20.142], [1.456, 2.638, 18.004], [3.413, 5.113, 22.256], [8.715, 2.737, 18.893], [8.678, 3.701, 22.74], [8.671, 5.076, 24.207], [5.135, 1.222, 20.473], [6.957, 1.686, 18.696], [8.68, 10.323, 24.217], [5.175, 10.324, 24.22], [5.172, 8.954, 22.747], [3.306, 5.13, 20.23], [3.422, 10.361, 22.263], [1.592, 9.312, 20.626], [-0.073, 2.586, 22.458], [3.418, 6.364, 23.841], [1.675, 3.703, 22.744], [0.049, 0.249, 20.114], [-0.074, 10.363, 22.259], [-0.079, 7.837, 22.451], [5.178, 2.266, 24.267], [1.667, 7.516, 24.271], [8.712, 3.929, 20.534], [8.653, 6.366, 20.743], [5.316, 9.165, 20.549], [3.426, 1.116, 23.847], [7.123, 7.14, 18.931], [4.008, 6.348, 17.067], [0.031, 3.98, 18.57], [1.678, 2.266, 24.274], [5.173, 7.513, 24.269], [4.176, 8.978, 16.615], [5.163, 3.444, 17.029], [6.92, 6.366, 23.836], [1.861, 1.298, 19.783], [6.918, 5.112, 22.252], [5.229, 7.916, 18.449], [8.673, 8.954, 22.743], [-0.073, 1.115, 23.847], [8.728, 1.221, 20.355], [5.202, 3.973, 20.591], [0.142, 10.57, 16.58], [6.929, 2.587, 22.453], [8.668, 7.516, 24.268], [3.015, 3.68, 13.559], [1.616, 4.028, 20.706], [1.671, 8.954, 22.744], [3.42, 7.837, 22.457], [3.414, 8.825, 18.947], [3.27, 3.855, 18.62], [1.672, 5.074, 24.218], [8.676, 2.266, 24.274], [2.351, 3.786, 16.258], [-0.079, 6.368, 23.841], [8.711, 9.747, 16.687], [10.248, 1.465, 18.41], [0.0, 4.627, 15.398], [3.072, 8.497, 14.464], [6.834, 3.986, 16.786], [3.841, 0.277, 16.529], [3.08, 7.522, 15.924], [8.374, 3.124, 16.662], [6.97, 9.616, 16.308], [1.618, 4.571, 14.45], [0.122, 9.574, 18.466], [9.105, 1.081, 14.78], [4.129, 1.119, 18.234], [6.476, 7.944, 16.378], [2.063, 0.562, 17.164], [6.704, 5.839, 13.089], [3.782, 4.566, 16.985], [10.146, 6.99, 18.902], [9.592, 2.933, 14.973], [3.577, 0.994, 15.011], [7.022, 4.278, 18.557], [6.473, 4.942, 15.425], [8.677, 7.676, 19.571], [2.442, 6.031, 14.937], [0.315, 2.151, 16.25], [8.058, 1.268, 12.45]]}, "run_times": ["melt and quench of 2 cells with the learned potential PET-MAD, 64 runs (170 atoms): 2,884 to 5,459 s each on 4 vCPUs (AMD EPYC).", "r²SCAN relaxation, 127 runs (170 atoms): 126 to 1,342 s each on 16 vCPUs (AMD EPYC, Intel Xeon).", "HSE06 single point, 4 runs (170 atoms): 478 to 1,537 s each on 16 vCPUs (AMD EPYC, Intel Xeon)."]}